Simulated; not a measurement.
{"formula": "SrInPuCl6", "space_group": "P-31c", "property": "magnetic ground state among collinear orders", "method": {"name": "r²SCAN+rVV10", "program": "dft", "known_error": "On compounds of Ce, Yb and the actinides in our tests, it told rightly whether a magnet has a net moment or is an antiferromagnet in 29 of 41, and gave moments to 30 of 43 that have no magnetic order."}, "notes": ["The moments are spins alone, and a site's is that within a sphere whose radius is about 0.4 of its atom's shortest bond.", "The values with spin–orbit coupling rest on a further run, with no atom moved and the spins started along c. All the others leave it out. A small change in an actinide's spin doesn't show that the coupling matters little.", "A partly filled 5f shell has several states in r²SCAN, and a calculation can end in one that is up to 0.1 eV per atom above the lowest, with another gap and another ranking of the magnetic orders.", "The moments on plutonium are the spins alone, without the orbital moment, which opposes the spin and is usually as large or larger. The real moments on plutonium, and their order, may be quite different, or they may vanish. With five 5f electrons plutonium's real moment is about 1 μB at most, and with six it is zero, so a larger spin here doesn't mean a larger real moment.", "r²SCAN puts the filled 5f levels of plutonium too high and the empty ones too low, so the real gap may be much wider than r²SCAN's, as it was by 1.5 to 2 eV in our tests of three dioxides.", "With spin–orbit coupling a gap in r²SCAN+rVV10 is usually too narrow, so it needn't be nearer the real one than the gap without."], "caution": "Some of these results are doubtful; see the notes after them.", "structure": {"cell": {"a": 7.435, "c": 12.381}, "sites": [["Sr", "2c", "1/3", "2/3", 0.25], ["In", "2b", 0, 0, 0], ["Pu", "2d", "2/3", "1/3", 0.25], ["Cl", "12i", 0.0162, 0.3726, 0.6287]], "relaxed_in": "r²SCAN+rVV10", "starting_structure": "a calculated one from the Alexandria database"}, "values": {"magnetic_order": "ferromagnetic", "kind_of_order_is_decided_in_this_method": false, "net_moment_μB_per_formula_unit": 5.0, "magnetisation_T": 0.2, "site_moments_μB": {"Pu": 4.71}, "with_spin_orbit": {"sizes_of_spin_moments_μB": {"Pu": 4.55}, "net_spin_moment_μB_per_formula_unit": 4.86}, "without_it_on_the_same_k_points": {"sizes_of_spin_moments_μB": {"Pu": 4.71}, "net_spin_moment_μB_per_formula_unit": 5.0}, "list_of_orders_from_another_structure_or_filling": [{"order": "parallel spins", "energy_meV_per_magnetic_atom": 0}, {"order": "spins opposed in none of the Pu–Pu pairs at 7.42 Å and all at 7.52 Å", "energy_meV_per_magnetic_atom": 0.1}, {"order": "spins opposed in all of the Pu–Pu pairs at 7.42 Å and none at 7.52 Å", "energy_meV_per_magnetic_atom": 0.1}, {"order": "spins opposed in all of the Pu–Pu pairs at 7.42 Å and all at 7.52 Å", "energy_meV_per_magnetic_atom": 0.2}]}, "ground_state": {"method": "r²SCAN+rVV10", "program": "dft", "energy_above_hull_meV_per_atom": 87}, "notes_on_the_results": {"notes": ["By their coarse meshes of k-points, the list's energies can be several meV off.", "The runs in the list of orders had another structure, spin state or filling of the orbitals than the ground state, so their energies don't measure the coupling of its spins.", "The magnetic order is undecided, since the lowest states are too close to rank with confidence. One of them has opposed spins and no net moment, and the values are for another. The spins lie 7.4 Å or more apart and hardly couple, so they would be paramagnetic at all but the lowest temperatures.", "This is the lowest state found from 14 collinear starts. The list's distances and energies, per Pu, are from rougher runs with fewer k-points, on one structure close to the final one. With the two compared states relaxed and with the full k-points, the best other state lies 0.1 meV per Pu higher. The list leaves out further states, from +0.2 up.", "Parallel spins gain 280 meV per Pu on leaving the crystal's symmetry, under which the electrons share a degenerate level's orbitals equally. That comes from filling some of those orbitals rather than others, together with the distortion, and mostly from the filling if the atoms hardly move.", "Spin–orbit coupling, which the search of orders leaves out, splits an f shell's levels by itself, so the real crystal may gain nothing by distorting.", "A distortion to a lower symmetry strains the crystal by up to 0.4% and shifts atoms by up to 0.02 Å, which is averaged out in the structure that is given."]}}